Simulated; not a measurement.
{"property": "capture of carriers at a defect's level", "host": "Hf₀.₅Zr₀.₅O₂ in hafnia's polar orthorhombic form, with Hf and Zr in alternate (001) planes", "formula": "HfZrO4", "space_group": "Pc", "defect": "Rh on a site of Hf", "symbol": "Rh_Hf", "level": "(-3/-4)", "method": "Every value is calculated by DFT, and not measured, in our plane-wave PAW DFT code. Each is under its method's name: the screened hybrid HSE06; DD-r²SCAN, which is r²SCAN with a share of 1/ε∞ = 0.205 of unscreened exact exchange; the middle-range hybrid HISS; or plain r²SCAN, whose gap is too narrow. The cell has 144 sites, on r²SCAN's lattice, with one mean-value k-point and smooth cutoffs centred on 510 eV (HSE06 and HISS) and 540 eV (DD-r²SCAN and r²SCAN). Each charge's start came from a search of many sites, shapes and spins in r²SCAN and HSE06. HSE06 relaxed those starts. To find two states that a downhill path joins, one charge's structure is then given the other charge and relaxed. Each method relaxed both states at those spins, and followed each along the line through the minima, with closed shells kept unpolarised. Lower electronic states were searched for at both minima's structures, and not at the other points. The points take a looser SCF tolerance than the default, which moved a test's energy by under 0.2 meV. Where the carrier leaves its orbital on the defect, the difference of the two curves is extended as a straight line. Levels have Kumagai and Oba's correction (Phys. Rev. B 89, 195205), and count from that method's own band edges. The ions beyond the cell are added, as a second vibration that a point charge displaces, to the relaxation energies, Huang–Rhys factors, light, barriers and cross-sections. Cross-sections follow Alkauskas, Yan and Van de Walle (Phys. Rev. B 90, 075202), on each method's anharmonic curves. All take HSE06's electron–phonon coupling with the bands within 26 meV of the edge, uncorrected for the cell's charge, and a point charge's Sommerfeld factor at HSE06's harmonic mean mass. That analysis is by our own code. There is no spin–orbit coupling, dispersion term, vibrational entropy or narrowing of the gap by vibrations.", "lab_check": {"result": "This kind missed most of the marks that were set before it was compared with measurements. Only its levels passed. The figures are HSE06's, mostly for Si, Ge and GaN, and no gate oxide or silicon nitride was checked.", "levels": "Passed in HSE06 and DD-r²SCAN, and missed in the other two. 55 of 57 were found, and missed by 0.13 eV on average (10% of the gap), and by up to 0.67. DD-r²SCAN's missed by 0.13, HISS's by 0.18 and r²SCAN's by 0.28. Differences within a host missed by 0.14 eV, which is 90% of their mean size, though those over 0.2 eV had the right sign in 93% of pairs. The only three in oxides (Ga₂O₃ and ZnO) were all about 0.4 eV too shallow (34 to 71% of their depth). HSE06's gaps of GaN and AlN are 8% too narrow, and the other hybrids' 5 to 16% too wide. Oxides' gaps may be further off.", "relaxation_energies": "Missed. 20 were too large by 0.17 eV on average (53% of the measured mean), as an offset and not a factor, and the other hybrids' were larger still. In GaN about 0.07 eV of that comes from how the measured ones are defined. Changes within a host were good to 28%, and those over 0.1 eV had the right sign in 96% of pairs. Ten phonon energies were 37% too low, largely as they leave out the ions beyond the cell.", "light": "Missed. All 16 energies were too low, by 0.45 eV on average (17%; DD-r²SCAN's missed by 12% and HISS's by 11%) and by up to 1.3 in ZnO, though changes over 0.2 eV within a host all had the right sign. Ten widths in GaN were within 11% on average, but their order was unreliable.", "cross_sections": "Missed badly. 30 of 44 got a value. The 16 that release under three times their relaxation energy were off by a median factor of 10, and by up to 10⁵. The other 14 were off by a median factor of about 6,000, and by up to 10¹⁰ or more, nearly all too low, as were all 7 at attractive centres.", "barriers": "Missed. The cross-sections' own had a value for only 11, which missed by 0.02 eV on average, or as much as their size. Of the 16 classical barriers on the curves, 8 were under 0.1 eV, and the rest were 0.12 to 2.3 eV. So a high barrier or a small cross-section here doesn't show that the real capture is slow."}, "known_error": "A random sample, of 69 levels of 25 defects, was repeated in HSE06 in a cell about twice as large, at one k-point. In gaps over 2 eV the levels moved by 0.3% of the gap on average, the relaxation energies by 1.5% of their mean and the barriers by 5% of theirs. In narrower gaps those were 1.3%, 7% and 27%, the last mostly in a few cases. Cross-sections typically moved under twofold, but at worst by over 10⁵ (in Ge). By the later, fuller set of those repeats, about one in nine distances between the minima, and one in seven Huang–Rhys factors, moved by 10% or more. Searching 26 crossings in all coordinates changed their barriers by about 20% of their mean, and lowered 5 by over 0.1 eV. In a small cell, VASP's HSE06 repeated 172 sums of the two relaxation energies to 0.3% of their mean in the wider gaps, and to 0.5% in the narrower. In one more it ended in another electronic state, and was 55% higher. A barrier that rests on an extended curve is rough. Searching 47 defects again, with three times the random moves, found a state that was over 0.1 eV lower at 5 of their 154 stable charges (3%), all in oxides.", "definitions": "Q is the mass-weighted distance along the straight line from the higher charge's minimum (x = 0) to the lower's (x = 1). A charge's relaxation energy is its energy at the other's structure above its own minimum. Its phonon energy is from the cell's curvature along Q about that minimum, and its Huang–Rhys factor counts the phonons in its relaxation. A barrier on the curves is the least classical energy at which the two states meet, with the carrier at its band's edge. Tunnelling or a crossing off the line can make a real activation energy far lower, and a repulsive centre's field adds to it. Marcus's is (released − λ)²/4λ, for the mean relaxation energy λ, where the two are within twofold. A capture is inverted if it releases more than the final charge's relaxation energy. Light's energies are vertical ones, between the level and that band's edge. They're given where they lie in the gap and both charges keep the carrier on the defect, and don't show that it glows. A width is at half height, for a Gaussian. It takes one vibration along the line for all those in the cell, and so is narrower than they would give wherever soft and stiff ones both take part. A cross-section is for direct capture by many phonons alone, into one final structure, and is the coefficient over √(3kT/m), with the density-of-states mass. It leaves out capture through excited or hydrogen-like states, other vibrations, Auger capture and light, so a real one can be far larger. The carrier is taken to be in its band, though many oxides trap holes by themselves. A host's atom between the sites, with an empty site beside it, has sometimes just swung aside by about 1 Å, with its bonds whole. A small v is a vacancy.", "notes_with_values_in_HSE06_unless_they_name_another_method": ["In this host HSE06 traps a hole with no defect, about 0.35 eV from its band's edge. So a defect binds one only by as much as its level is deeper than that.", "Some of these results are doubtful; see the notes after them."], "band_gap_eV": {"HSE06": 5.62, "DD-r²SCAN": 6.33, "HISS": 6.49, "r²SCAN": 4.47}, "level_above_valence_band_eV": {"HSE06": 4.75, "DD-r²SCAN": 5.03, "HISS": 5.5, "r²SCAN": 3.81}, "distance_between_the_minima_u½Å": {"HSE06": 4.27, "DD-r²SCAN": 4.4, "HISS": 4.32, "r²SCAN": 4.37}, "longest_move_of_an_atom_Å": {"HSE06": 0.53, "DD-r²SCAN": 0.54, "HISS": 0.53, "r²SCAN": 0.54}, "part_of_each_relaxation_energy_from_ions_beyond_the_cell_eV": 0.29, "states": [{"charge": -3, "net_spin_μB": 0, "structure_in_HSE06": "One Rh lies between the sites, with 4 O at 1.99 to 2.14 Å, 1 Zr at 2.66 Å and 1 Hf at 2.86 Å. A 7-fold site of Hf is empty, 1.27 Å from the Rh. Of the host's other atoms, these have drawn together: Zr–O from 3.23 to 2.44 Å.", "relaxation_energy_eV": {"HSE06": 1.52, "DD-r²SCAN": 1.55, "HISS": 1.61, "r²SCAN": 1.39}, "phonon_energy_meV": {"HSE06": 31, "DD-r²SCAN": 30, "HISS": 31, "r²SCAN": 30}, "Huang_Rhys_factor": {"HSE06": 43.0, "DD-r²SCAN": 45.0, "HISS": 46.0, "r²SCAN": 41.0}}, {"charge": -4, "net_spin_μB": 1, "structure_in_HSE06": "One Rh lies between the sites, with 3 O at 2.03 to 2.32 Å, 1 Zr at 2.71 Å and 1 Hf at 2.76 Å. A 7-fold site of Hf is empty, 1.18 Å from the Rh. Of the host's other atoms, these have drawn together: Zr–O from 3.23 to 2.32 Å.", "relaxation_is_a_rough_one_from_an_extended_curve_in": "r²SCAN", "relaxation_energy_eV": {"HSE06": 1.43, "DD-r²SCAN": 1.51, "HISS": 1.59, "r²SCAN": 1.29}, "phonon_energy_meV": {"HSE06": 23, "DD-r²SCAN": 22, "HISS": 24, "r²SCAN": 21}, "Huang_Rhys_factor": {"HSE06": 54.0, "DD-r²SCAN": 58.0, "HISS": 59.0, "r²SCAN": 50.0}}], "electron_capture": {"reaction": "Rh_Hf(-3) + e⁻ → Rh_Hf(-4)", "centre": "repulsive", "energy_released_eV": {"HSE06": 0.87, "DD-r²SCAN": 1.3, "HISS": 0.99, "r²SCAN": 0.65}, "barrier_on_the_curves_eV": {"HSE06": 0.07, "DD-r²SCAN": 0.01, "HISS": 0.07}, "Marcus's_barrier_eV": {"HSE06": 0.06, "DD-r²SCAN": 0.01, "HISS": 0.06, "r²SCAN": 0.09}, "absorbed_light_that_frees_the_carrier_eV": {"HSE06": 2.39, "DD-r²SCAN": 2.84, "HISS": 2.6, "r²SCAN": 2.04}, "doubts_on_the_cross_section": "A point charge overstates the repulsion of so heavy or weakly screened a carrier.", "direct_multiphonon_cross_section_at_300_K_cm²": {"HSE06": 1.7e-21, "DD-r²SCAN": 2e-20, "HISS": 2e-21, "r²SCAN": 6.8e-22}, "its_range_among_the_hybrids_in_decades": 1.1, "in_HSE06": {"coupling_eV_per_u½Å": 0.0059, "coupling_taken_at": "Rh_Hf(-4)", "Sommerfeld_factor_at_300_K": 1.6e-05, "coefficient_at_300_K_cm³_per_s": 1.5e-14, "cross_section_cm²": {"150 K": 2.3e-23, "450 K": 1.4e-20}, "its_activation_energy_near_300_K_eV": 0.14}}, "hole_capture": {"reaction": "Rh_Hf(-4) + h⁺ → Rh_Hf(-3)", "centre": "attractive", "energy_released_eV": {"HSE06": 4.75, "DD-r²SCAN": 5.03, "HISS": 5.5, "r²SCAN": 3.81}, "barrier_on_the_curves_eV": {"HSE06": "over 2.5", "DD-r²SCAN": "over 2.5", "HISS": "over 2.5"}, "Marcus's_barrier_eV": {"HSE06": 1.82, "DD-r²SCAN": 2.01, "HISS": 2.39, "r²SCAN": 1.15}, "emitted_light_eV": {"HSE06": 3.23, "DD-r²SCAN": 3.49, "HISS": 3.9, "r²SCAN": 2.43}, "its_width_at_0_K_eV": {"HSE06": 0.49, "DD-r²SCAN": 0.49, "HISS": 0.5, "r²SCAN": 0.46}, "doubts_on_the_cross_section": "In HSE06 the capture releases over three times its relaxation energy, where one vibration gives far too little, and other routes usually take over. An attractive centre often captures much faster through its hydrogen-like states.", "direct_multiphonon_cross_section_at_300_K_cm²": {"HSE06": "under 1e-24", "DD-r²SCAN": "under 1e-24", "HISS": "under 1e-24", "r²SCAN": "under 1e-24"}, "in_HSE06": {"coupling_eV_per_u½Å": 0.016, "coupling_taken_at": "Rh_Hf(-4)", "Sommerfeld_factor_at_300_K": 36.0}}, "agreement_between_methods": {"the_level_lies": {"in the gap's upper half": "HSE06, DD-r²SCAN, HISS and r²SCAN"}, "the_lower_barrier_on_the_curves_is": {"the electron's": "HSE06, DD-r²SCAN, HISS and r²SCAN"}, "the_electron's_capture_is": {"not inverted": "HSE06, DD-r²SCAN, HISS and r²SCAN"}, "the_hole's_capture_is": {"inverted": "HSE06, DD-r²SCAN, HISS and r²SCAN"}, "range_of_λ_among_the_hybrids_as_percent_of_its_mean": 8}, "atoms_in_HSE06": {"orbital_that_takes_the_carrier": "By Löwdin's projections at x = 0.4 and one k-point, which can make like atoms differ, it has 61% on Rh1 (mostly d), 7% on O3 (mostly p) and 6% on O4 (mostly p), and 1% on the half of the atoms that is furthest from the defect.", "bonds_and_near_distances_that_change_most_Å_from_-3_to_-4": ["O4–Rh1 2.142 → 2.710", "O9–Hf1 2.273 → 2.487", "O3–Rh1 2.145 → 2.318", "Zr4–O1 2.442 → 2.320", "Hf1–Rh1 2.859 → 2.758", "Zr2–O10 2.416 → 2.330"], "columns": "atom | place at x = 0, in Å from the defect's middle | move to x = 1, in Å | moments at x = 0 and 1, in μB | Bader charges likewise", "nearest_atoms": ["Rh1 | -0.11 0.59 0.22 | 0.03 -0.08 -0.05 | 0.00 0.81 | 0.60 0.22", "O1 | -1.15 0.91 -1.45 | -0.03 -0.05 -0.05 | 0.00 0.00 | -1.28 -1.29", "O2 | 0.66 0.37 2.08 | -0.06 -0.05 0.04 | 0.00 0.01 | -1.26 -1.28", "O3 | 1.70 0.49 -0.93 | 0.16 0.05 -0.17 | 0.00 0.06 | -1.30 -1.32", "O4 | -1.84 0.98 1.42 | -0.28 0.20 0.40 | 0.00 0.04 | -1.32 -1.36", "O5 | -1.42 -1.69 1.11 | -0.03 0.08 0.00 | 0.00 0.01 | -1.32 -1.33", "O6 | 1.31 -2.14 -1.58 | 0.01 0.02 -0.02 | 0.00 0.00 | -1.34 -1.35", "O7 | 1.43 -2.06 1.15 | -0.02 0.02 -0.03 | 0.00 0.00 | -1.33 -1.34", "O8 | -1.65 -1.80 -1.60 | -0.01 -0.01 0.00 | 0.00 0.00 | -1.32 -1.32", "Zr1 | -0.20 2.16 2.36 | -0.04 -0.05 -0.01 | 0.00 0.00 | 2.62 2.59", "Hf1 | -2.48 2.12 -0.25 | 0.11 -0.10 0.11 | 0.00 0.02 | 2.73 2.64", "Zr2 | 2.30 -0.58 -2.65 | 0.05 -0.01 -0.07 | 0.00 0.01 | 2.74 2.73", "Zr3 | -2.85 -0.66 2.28 | -0.04 0.04 0.04 | 0.00 0.01 | 2.73 2.71", "Zr4 | -2.77 -0.48 -2.64 | 0.01 0.04 0.03 | 0.00 0.00 | 2.73 2.73", "O9 | -4.10 3.12 -1.49 | -0.02 0.01 -0.03 | 0.00 0.00 | -1.39 -1.39", "O10 | 4.01 -1.60 -4.03 | -0.01 0.01 0.00 | 0.00 0.00 | -1.39 -1.39"]}, "curves_in_HSE06": {"columns": "x | Q in u½Å | the cell's energy in eV above its own minimum, of Rh_Hf(-3) | of Rh_Hf(-4). Brackets mark a point that the curve leaves out, as one charge's electrons are changing their state there or before it, and a dash one that wasn't obtained.", "points": ["-0.84 | -3.60 | 2.656 | –", "-0.67 | -2.84 | 1.450 | –", "-0.48 | -2.03 | 0.645 | –", "-0.28 | -1.21 | 0.201 | (1.449)", "0.00 | 0.00 | 0.000 | 1.145", "0.20 | 0.85 | 0.074 | 0.734", "0.40 | 1.71 | 0.264 | 0.407", "0.60 | 2.56 | 0.534 | 0.179", "0.80 | 3.41 | 0.861 | 0.045", "1.00 | 4.27 | 1.233 | 0.000", "1.36 | 5.79 | 2.009 | 0.144", "1.72 | 7.34 | 3.004 | 0.619", "2.06 | 8.80 | 4.203 | 1.417", "2.41 | 10.30 | 5.733 | 2.612"]}, "host_crystal": {"primitive_cell_Å": ["0.0000 5.0511 0.0000", "-0.0077 0.0000 5.0781", "5.2654 0.0000 -0.0080"], "supercell_matrix": [[-2, 1, -1], [1, -2, -1], [-1, -2, 1]], "nearest_image_Å": 12.5, "means_over_directions_in_r²SCAN": {"optical_permittivity": 4.88, "static_permittivity": 23.6, "mean_longitudinal_optical_phonon_meV": 83}, "masses_of_one_band_and_valley_in_HSE06": {"electron": {"density_of_states": 1.8, "harmonic_mean": 1.8}, "hole": {"density_of_states": 2.5, "harmonic_mean": 1.7}}}, "notes_on_the_results": {"notes_with_values_in_HSE06_unless_they_name_another_method": ["This Rh_Hf(-3) lies 0.32 eV above the lowest that was found at that charge, and so is metastable. The level between the two charges' lowest states is at 5.07 eV from the valence band's edge.", "In Rh_Hf(-3), Rh has left its site.", "At the other charge's structure Rh_Hf(-3) has a lower electronic state than the one whose values are given: by 0.10 eV in DD-r²SCAN (net spin 0 μB) and 0.08 eV in HISS (net spin 0 μB).", "In Rh_Hf(-4), Rh has left its site.", "Rh_Hf(-4) is never the lowest charge (a negative U), by at least 0.14 eV: -3 and -5 are equal at 4.93 eV from the valence band's edge."]}, "run_times": ["HSE06 relaxation and search for lower electronic states in our DFT code, 4 runs (144 atoms): 29 to 71 s each on one H100.", "HSE06 in our DFT code: both charges' relaxations, the points of both curves, and the searches for lower electronic states (144 atoms): 243 s on one H100.", "HSE06 relaxation of the perfect supercell, and band edges in the primitive cell, in our DFT code (144 atoms): 24 s on one H200.", "HSE06 electron–phonon couplings with the band edges in our DFT code (144 atoms): 109 s on one H100.", "DD-r²SCAN in our DFT code: both charges' relaxations, the points of both curves, and the searches for lower electronic states (144 atoms): 349 s on one H100.", "DD-r²SCAN relaxation of the perfect supercell, and band edges in the primitive cell, in our DFT code (144 atoms): 24 s on one H200.", "HISS in our DFT code: both charges' relaxations, the points of both curves, and the searches for lower electronic states (144 atoms): 318 s on one H100.", "HISS relaxation of the perfect supercell, and band edges in the primitive cell, in our DFT code (144 atoms): 34 s on one H200.", "r²SCAN in our DFT code: both charges' relaxations, the points of both curves, and the searches for lower electronic states (144 atoms): 1,286 s on 32 vCPUs (AMD EPYC 9755).", "r²SCAN relaxation of the perfect supercell, and band edges in the primitive cell, in our DFT code (144 atoms): 17 s on 32 vCPUs (AMD EPYC)."]}